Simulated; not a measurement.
{"series": "Responses to fields and strains: Al0.67Sc0.33N with 2 X on cation sites and 2 C on anion sites, in a cell of 48 formula units, stress-free", "what_changes": "the element X", "about": "These values are gathered from the members' own records, and the series may have further members that aren't given here. A pair of members is compared in the methods that have both. The methods disagree on it if two put it in opposite orders, each by more than any stated margin, and it's otherwise too close to tell if one is within that margin. Signs are counted likewise. A percentage is null where the mean size is within the margin. Agreement between methods doesn't show that they're right.", "quantities": [{"quantity": "the wurtzite phase's static permittivity along c", "methods_and_checks": ["DFT, for one domain at 0 K, from structures that the learned potential PET-MAD proposed. Each functional has its own relaxations. Against measurements, the static permittivity of stress-free cells in r²SCAN+rVV10 had errors of −35 to +15% (9 values) in AlN and its alloys."], "members": [{"member": "Si", "r²SCAN+rVV10": 13.75, "r²SCAN": 13.76, "PBEsol": 14.81, "LDA": 14.61, "HSE06": 13.57}, {"member": "Ti", "r²SCAN+rVV10": 14.09, "r²SCAN": 14.04, "PBEsol": 15.26, "LDA": 15.13, "HSE06": 13.89}, {"member": "Hf", "r²SCAN+rVV10": 14.96, "r²SCAN": 14.9, "PBEsol": 16.29, "LDA": 16.18, "HSE06": 14.78}], "agreement": {"margin": 0.05, "all methods": {"on_each_member's_sign": {"agree": 3, "disagree": 0}, "on_each_pair's_order": {"agree": 3, "disagree": 0}}, "r²SCAN against r²SCAN+rVV10": {"on_each_member's_sign": {"agree": 3, "disagree": 0}, "on_each_pair's_order": {"agree": 3, "disagree": 0}, "mean_difference": -0.0333, "mean_absolute_difference_as_percent_of_the_mean_size": 0.3, "mean_absolute_difference_in_changes_between_members_as_percent_of_their_mean_size": 5.8}, "PBEsol against r²SCAN+rVV10": {"on_each_member's_sign": {"agree": 3, "disagree": 0}, "on_each_pair's_order": {"agree": 3, "disagree": 0}, "mean_difference": 1.19, "mean_absolute_difference_as_percent_of_the_mean_size": 8.3, "mean_absolute_difference_in_changes_between_members_as_percent_of_their_mean_size": 22.3}, "LDA against r²SCAN+rVV10": {"on_each_member's_sign": {"agree": 3, "disagree": 0}, "on_each_pair's_order": {"agree": 3, "disagree": 0}, "mean_difference": 1.04, "mean_absolute_difference_as_percent_of_the_mean_size": 7.3, "mean_absolute_difference_in_changes_between_members_as_percent_of_their_mean_size": 29.8}, "HSE06 against r²SCAN+rVV10": {"on_each_member's_sign": {"agree": 3, "disagree": 0}, "on_each_pair's_order": {"agree": 3, "disagree": 0}, "mean_difference": -0.187, "mean_absolute_difference_as_percent_of_the_mean_size": 1.3, "mean_absolute_difference_in_changes_between_members_as_percent_of_their_mean_size": 1.7}}}, {"quantity": "the wurtzite phase's e33, in C/m²", "methods_and_checks": ["DFT, for one domain at 0 K, from structures that the learned potential PET-MAD proposed. Each functional has its own relaxations. Against measurements, the constants e of stress-free cells in r²SCAN+rVV10 had errors of −13 to +24% (14 values) in AlN and its alloys."], "members": [{"member": "Si", "r²SCAN+rVV10": 2.49, "r²SCAN": 2.4, "PBEsol": 2.66, "LDA": 2.81, "HSE06": 2.5}, {"member": "Ti", "r²SCAN+rVV10": 2.7, "r²SCAN": 2.58, "PBEsol": 2.91, "LDA": 3.09, "HSE06": 2.7}, {"member": "Hf", "r²SCAN+rVV10": 2.86, "r²SCAN": 2.74, "PBEsol": 3.1, "LDA": 3.28, "HSE06": 2.88}], "agreement": {"margin": 0.015, "all methods": {"on_each_member's_sign": {"agree": 3, "disagree": 0}, "on_each_pair's_order": {"agree": 3, "disagree": 0}}, "r²SCAN against r²SCAN+rVV10": {"on_each_member's_sign": {"agree": 3, "disagree": 0}, "on_each_pair's_order": {"agree": 3, "disagree": 0}, "mean_difference": -0.11, "mean_absolute_difference_as_percent_of_the_mean_size": 4.1, "mean_absolute_difference_in_changes_between_members_as_percent_of_their_mean_size": 8.1}, "PBEsol against r²SCAN+rVV10": {"on_each_member's_sign": {"agree": 3, "disagree": 0}, "on_each_pair's_order": {"agree": 3, "disagree": 0}, "mean_difference": 0.207, "mean_absolute_difference_as_percent_of_the_mean_size": 7.7, "mean_absolute_difference_in_changes_between_members_as_percent_of_their_mean_size": 18.9}, "LDA against r²SCAN+rVV10": {"on_each_member's_sign": {"agree": 3, "disagree": 0}, "on_each_pair's_order": {"agree": 3, "disagree": 0}, "mean_difference": 0.377, "mean_absolute_difference_as_percent_of_the_mean_size": 14.0, "mean_absolute_difference_in_changes_between_members_as_percent_of_their_mean_size": 27.0}, "HSE06 against r²SCAN+rVV10": {"on_each_member's_sign": {"agree": 3, "disagree": 0}, "on_each_pair's_order": {"agree": 3, "disagree": 0}, "mean_difference": 0.01, "mean_absolute_difference_as_percent_of_the_mean_size": 0.4, "mean_absolute_difference_in_changes_between_members_as_percent_of_their_mean_size": 5.4}}}, {"quantity": "the wurtzite phase's d33 with its plane clamped, in pm/V", "methods_and_checks": ["DFT, for one domain at 0 K, from structures that the learned potential PET-MAD proposed. Each functional has its own relaxations. Against measurements, the constants d of stress-free cells in r²SCAN+rVV10 had errors of −22 to +28% (9 values) in AlN and its alloys."], "members": [{"member": "Si", "r²SCAN+rVV10": 11.37, "r²SCAN": 10.82, "PBEsol": 13.63, "LDA": 14.11, "HSE06": 11.51}, {"member": "Ti", "r²SCAN+rVV10": 13.6, "r²SCAN": 12.78, "PBEsol": 16.79, "LDA": 17.67, "HSE06": 13.69}, {"member": "Hf", "r²SCAN+rVV10": 14.85, "r²SCAN": 13.96, "PBEsol": 18.48, "LDA": 19.11, "HSE06": 15.14}], "agreement": {"margin": 0.05, "all methods": {"on_each_member's_sign": {"agree": 3, "disagree": 0}, "on_each_pair's_order": {"agree": 3, "disagree": 0}}, "r²SCAN against r²SCAN+rVV10": {"on_each_member's_sign": {"agree": 3, "disagree": 0}, "on_each_pair's_order": {"agree": 3, "disagree": 0}, "mean_difference": -0.753, "mean_absolute_difference_as_percent_of_the_mean_size": 5.7, "mean_absolute_difference_in_changes_between_members_as_percent_of_their_mean_size": 9.8}, "PBEsol against r²SCAN+rVV10": {"on_each_member's_sign": {"agree": 3, "disagree": 0}, "on_each_pair's_order": {"agree": 3, "disagree": 0}, "mean_difference": 3.03, "mean_absolute_difference_as_percent_of_the_mean_size": 22.8, "mean_absolute_difference_in_changes_between_members_as_percent_of_their_mean_size": 39.4}, "LDA against r²SCAN+rVV10": {"on_each_member's_sign": {"agree": 3, "disagree": 0}, "on_each_pair's_order": {"agree": 3, "disagree": 0}, "mean_difference": 3.69, "mean_absolute_difference_as_percent_of_the_mean_size": 27.8, "mean_absolute_difference_in_changes_between_members_as_percent_of_their_mean_size": 43.7}, "HSE06 against r²SCAN+rVV10": {"on_each_member's_sign": {"agree": 3, "disagree": 0}, "on_each_pair's_order": {"agree": 3, "disagree": 0}, "mean_difference": 0.173, "mean_absolute_difference_as_percent_of_the_mean_size": 1.3, "mean_absolute_difference_in_changes_between_members_as_percent_of_their_mean_size": 5.7}}}, {"quantity": "the wurtzite phase's thickness coupling kt², in %", "methods_and_checks": ["DFT, for one domain at 0 K, from structures that the learned potential PET-MAD proposed. Each functional has its own relaxations. Against measurements, the coupling of stress-free cells in r²SCAN+rVV10 had errors of −4 to +94% (7 values) in AlN and its alloys."], "members": [{"member": "Si", "r²SCAN+rVV10": 18.9, "r²SCAN": 17.6, "PBEsol": 21.7, "LDA": 23.5, "HSE06": 19.3}, {"member": "Ti", "r²SCAN+rVV10": 22.7, "r²SCAN": 21.0, "PBEsol": 26.6, "LDA": 28.9, "HSE06": 23.1}, {"member": "Hf", "r²SCAN+rVV10": 24.3, "r²SCAN": 22.5, "PBEsol": 28.4, "LDA": 30.4, "HSE06": 25.0}], "agreement": {"margin": 0.15, "all methods": {"on_each_member's_sign": {"agree": 3, "disagree": 0}, "on_each_pair's_order": {"agree": 3, "disagree": 0}}, "r²SCAN against r²SCAN+rVV10": {"on_each_member's_sign": {"agree": 3, "disagree": 0}, "on_each_pair's_order": {"agree": 3, "disagree": 0}, "mean_difference": -1.6, "mean_absolute_difference_as_percent_of_the_mean_size": 7.3, "mean_absolute_difference_in_changes_between_members_as_percent_of_their_mean_size": 9.3}, "PBEsol against r²SCAN+rVV10": {"on_each_member's_sign": {"agree": 3, "disagree": 0}, "on_each_pair's_order": {"agree": 3, "disagree": 0}, "mean_difference": 3.6, "mean_absolute_difference_as_percent_of_the_mean_size": 16.4, "mean_absolute_difference_in_changes_between_members_as_percent_of_their_mean_size": 24.1}, "LDA against r²SCAN+rVV10": {"on_each_member's_sign": {"agree": 3, "disagree": 0}, "on_each_pair's_order": {"agree": 3, "disagree": 0}, "mean_difference": 5.63, "mean_absolute_difference_as_percent_of_the_mean_size": 25.6, "mean_absolute_difference_in_changes_between_members_as_percent_of_their_mean_size": 29.6}, "HSE06 against r²SCAN+rVV10": {"on_each_member's_sign": {"agree": 3, "disagree": 0}, "on_each_pair's_order": {"agree": 3, "disagree": 0}, "mean_difference": 0.5, "mean_absolute_difference_as_percent_of_the_mean_size": 2.3, "mean_absolute_difference_in_changes_between_members_as_percent_of_their_mean_size": 5.6}}}, {"quantity": "the wurtzite phase's C33, in GPa", "methods_and_checks": ["DFT, for one domain at 0 K, from structures that the learned potential PET-MAD proposed. Each functional has its own relaxations. Against measurements, the stiffness of stress-free cells in r²SCAN+rVV10 had errors of −16 to +14% (19 values) in AlN and its alloys."], "members": [{"member": "Si", "r²SCAN+rVV10": 219.0, "r²SCAN": 222.0, "PBEsol": 195.0, "LDA": 199.0, "HSE06": 218.0}, {"member": "Ti", "r²SCAN+rVV10": 198.0, "r²SCAN": 202.0, "PBEsol": 173.0, "LDA": 175.0, "HSE06": 197.0}, {"member": "Hf", "r²SCAN+rVV10": 193.0, "r²SCAN": 196.0, "PBEsol": 168.0, "LDA": 171.0, "HSE06": 190.0}], "agreement": {"margin": 1.5, "all methods": {"on_each_member's_sign": {"agree": 3, "disagree": 0}, "on_each_pair's_order": {"agree": 3, "disagree": 0}}, "r²SCAN against r²SCAN+rVV10": {"on_each_member's_sign": {"agree": 3, "disagree": 0}, "on_each_pair's_order": {"agree": 3, "disagree": 0}, "mean_difference": 3.33, "mean_absolute_difference_as_percent_of_the_mean_size": 1.6, "mean_absolute_difference_in_changes_between_members_as_percent_of_their_mean_size": 3.8}, "PBEsol against r²SCAN+rVV10": {"on_each_member's_sign": {"agree": 3, "disagree": 0}, "on_each_pair's_order": {"agree": 3, "disagree": 0}, "mean_difference": -24.7, "mean_absolute_difference_as_percent_of_the_mean_size": 12.1, "mean_absolute_difference_in_changes_between_members_as_percent_of_their_mean_size": 3.8}, "LDA against r²SCAN+rVV10": {"on_each_member's_sign": {"agree": 3, "disagree": 0}, "on_each_pair's_order": {"agree": 3, "disagree": 0}, "mean_difference": -21.7, "mean_absolute_difference_as_percent_of_the_mean_size": 10.7, "mean_absolute_difference_in_changes_between_members_as_percent_of_their_mean_size": 11.5}, "HSE06 against r²SCAN+rVV10": {"on_each_member's_sign": {"agree": 3, "disagree": 0}, "on_each_pair's_order": {"agree": 3, "disagree": 0}, "mean_difference": -1.67, "mean_absolute_difference_as_percent_of_the_mean_size": 0.8, "mean_absolute_difference_in_changes_between_members_as_percent_of_their_mean_size": 7.7}}}]}